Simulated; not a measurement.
{"formula": "NiS", "space_group": "P6_3/mmc", "property": "the elastic constants, and the bulk, shear and Young's moduli, in HSE06+D3", "method": {"name": "small strains in HSE06, starting from the crystal as relaxed in HSE06+D3", "program": "dft", "run_in": "HSE06+D3", "as_run": ["The DFT code strained the relaxed crystal in HSE06+D3. Its stresses aren't corrected for its coarse k-mesh, since r²SCAN may not hold this insulator's state."], "in_general": "The crystal is relaxed in HSE06, with D3 dispersion if its ground state is in HSE06+D3 or has layers, chains or molecules, and strained slightly along each independent direction, in its magnetic order. Each cell's atoms are relaxed on a coarse k-mesh, and r²SCAN's change of stress on a fine one corrects for that, except in magnetic, correlated or nearly gapless insulators. The moduli are Hill's means at 0 K. The DFT code relaxes the crystal and each strained cell's atoms, and gives the stresses. Our own scripts combine them and fit the constants."}, "notes": ["The DFT code strained the relaxed crystal in HSE06+D3. Its stresses aren't corrected for its coarse k-mesh, since r²SCAN may not hold this insulator's state."], "caution": "Some of these results are doubtful; see the notes after them.", "structure": {"cell": {"a": 3.437, "c": 5.474}, "sites": [["Ni", "2a", 0, 0, 0], ["S", "2c", "1/3", "2/3", 0.25]], "relaxed_in": "HSE06+D3", "starting_structure": "a measured one from the Crystallography Open Database"}, "values": {"bulk_modulus_in_HSE06+D3_in_GPa": 121, "shear_modulus_in_HSE06+D3_in_GPa": 58, "Young's_modulus_in_HSE06+D3_in_GPa": 151}, "notes_on_the_results": {"notes": ["Elastic constants in GPa (atoms relaxed under strains of about 1%, x along a and y in the plane of a and b): C₁₁ = 202, C₁₂ = 82.7, C₁₃ = 78.2, C₃₃ = 208, C₄₄ = 54.2.", "A polycrystal, by Hill's mean: bulk modulus 121 GPa, shear modulus 58.4 GPa, Young's modulus 151 GPa, Poisson's ratio 0.29."], "on_the_method": {"caveats": ["D3's coefficients change steeply with this crystal's size, which may have given it a false cell, energy, modulus or magnetic order."]}}, "run_times": {"this_calculation": ["HSE06+D3 relaxation in a fixed cell for the elastic constants, 5 runs (4 atoms, 196 k-points, spin-polarised): from 8 s to 23 s (both of those: 1 step) on 16 vCPUs, summing to 73 s."]}}